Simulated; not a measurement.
{"formula": "CaPd2Ag3", "space_group": "P6/mmm", "property": "plasma frequency and Fermi velocity", "method": {"name": "r²SCAN", "program": "The DFT code and BoltzTraP2 26.3.1", "known_error": "In our tests on 28 metals, its plasma frequencies missed the measured ones by 13% in the median and were mostly too high, most of all in the magnets Fe and FeSn, at 1.7 and 2.6 times the measured."}, "notes": ["BoltzTraP2 interpolated the bands from 152 irreducible k-points. The sums over the Fermi surface are at 300 K, without spin–orbit coupling. The plasma frequency is Drude's, unscreened. All electrons are taken to have one mean free path λ, which isn't calculated. Correlations that make electrons heavier are left out."], "structure": {"cell": {"a": 5.435, "c": 4.564}, "sites": [["Ca", "1a", 0, 0, 0], ["Pd", "2c", "1/3", "2/3", 0], ["Ag", "3g", 0.5, 0, 0.5]], "relaxed_in": "r²SCAN", "starting_structure": "a calculated one from the Alexandria database"}, "values": {"plasma_frequency_eV": 5.49, "rms_fermi_velocity_1e5_m_per_s": 8.94, "resistivity_times_mean_free_path_1e-16_ohm_m2": 15.2, "lowest_plasma_frequency_eV": 5.43, "highest_plasma_frequency_eV": 5.62, "resistivity_times_mean_free_path_along_best_axis_1e-16_ohm_m2": 14.1, "resistivity_times_mean_free_path_along_worst_axis_1e-16_ohm_m2": 15.9}, "ground_state": {"method": "r²SCAN", "program": "dft", "energy_above_hull_meV_per_atom": 49, "magnetic_order": "none"}, "notes_on_the_results": {"notes": ["The plasma frequency is 5.43 eV in the ab plane and 5.62 along c, with a root mean square of 5.49. On their own k-mesh, these sums have 0.28 states per eV and atom at the Fermi level.", "The resistivity times λ is 15.9 × 10⁻¹⁶ Ω m² in the ab plane and 14.1 along c, with a harmonic mean of 15.2."]}, "run_times": {"this_property": ["r²SCAN single point with band energies, 2 runs (6 atoms, 441 k-points): 9 s (bands at 152 k-points) and 13 s (bands at 72 k-points) on 4 vCPUs (AMD EPYC).", "r²SCAN single point with band energies (6 atoms, 441 k-points, bands at 320 k-points): 12 s on 16 vCPUs (AMD EPYC).", "BoltzTraP2, band interpolation and Boltzmann transport, 2 runs (6 atoms, 4 bands): 9 s (72 irreducible k-points) and 9 s (152 irreducible k-points) on 4 vCPUs (AMD EPYC).", "Together these used 5.9 vCPU-minutes."]}}